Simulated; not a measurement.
{"formula": "Li4Ca2MgSi2N6", "space_group": "C2/m", "property": "Seebeck coefficient against doping and temperature", "of": {"carriers": "electrons"}, "method": {"name": "Boltzmann equation at a constant relaxation time, on HSE06's bands with spin–orbit coupling, as our own script fitted them to its levels and r²SCAN's", "program": "The DFT code and BoltzTraP2 26.3.1", "known_error": "In our only tests with gaps over 1 eV in r²SCAN, on three oxides and TiCoSb, whose gaps reach 2.2 eV, it fell short of all 14 measured coefficients, typically by a third."}, "notes": ["BoltzTraP2 interpolated the bands from 401 k-points that symmetry leaves distinct, and misses further points near the edges by about 1 meV.", "Each mass is that of one parabolic band with as many electrons and the same conductivity or Seebeck coefficient.", "The values without an axis are for grains of all orientations side by side. In so low a symmetry the axes are the conductivity's principal ones, which are found anew at each doping and temperature.", "While one sign of carrier conducts, the coefficient depends on how the relaxation time changes with energy, and not on its length. The second set of values has scattering in proportion to the density of states, which in doped crystals missed measurements by more, nearly always falling short, and sometimes had the wrong sign.", "Doping only moves the Fermi level in the static crystal's bands, which is crude at 10²¹ per cm³. Phonon drag and polarons are left out, and whether the crystal can be so doped or so heated isn't calculated.", "The remaining notes are on the crystal's structure and ground state.", "The gap in r²SCAN is typically 20 to 30% too narrow, by our tests."], "structure": {"cell": {"a": 5.876, "b": 9.774, "c": 5.597, "beta": 94.88}, "sites": [["Li", "8j", 0.1611, 0.1711, 0.6244], ["Ca", "4g", 0, 0.3221, 0], ["Mg", "2a", 0, 0, 0], ["Si", "4i", 0.3213, 0, 0.3674], ["N", "4i", 0.378, 0, 0.6873], ["N", "8j", 0.1776, 0.1442, 0.2521]], "relaxed_in": "r²SCAN", "starting_structure": "a calculated one from the Materials Project"}, "values": {"net_doping_per_cm3": [1e+18, 1e+19, 1e+20, 1e+21], "seebeck_coefficient_microvolt_per_K": {"300 K": [-506, -310, -132, -57], "600 K": [-611, -414, -227, -107], "900 K": [-688, -491, -299, -147]}, "seebeck_coefficient_with_scattering_by_density_of_states_microvolt_per_K": {"300 K": [-458, -263, -94, 3], "600 K": [-540, -343, -152, -16], "900 K": [-596, -398, -204, -53]}, "seebeck_coefficient_by_axis_microvolt_per_K": {"best conducting": {"300 K": [-505, -309, -131, -45], "600 K": [-604, -406, -218, -86], "900 K": [-670, -472, -280, -122]}, "second": {"300 K": [-503, -307, -127, -81], "600 K": [-618, -421, -239, -143], "900 K": [-718, -521, -332, -185]}, "third": {"300 K": [-525, -329, -155, -71], "600 K": [-648, -451, -264, -131], "900 K": [-728, -531, -337, -169]}}, "conductivity_over_relaxation_time_1e18_per_ohm_m_s": {"300 K": [0.038, 0.38, 3.7, 29], "600 K": [0.035, 0.35, 3.4, 28], "900 K": [0.031, 0.31, 3.0, 25]}, "conductivity_over_relaxation_time_by_axis_1e18_per_ohm_m_s": {"best conducting": {"300 K": [0.08, 0.8, 7.8, 56], "600 K": [0.073, 0.72, 7.0, 50], "900 K": [0.06, 0.6, 5.8, 44]}, "second": {"300 K": [0.027, 0.27, 2.6, 22], "600 K": [0.025, 0.24, 2.4, 23], "900 K": [0.024, 0.24, 2.3, 23]}, "third": {"300 K": [0.0077, 0.077, 0.84, 10], "600 K": [0.0089, 0.09, 0.93, 10], "900 K": [0.0095, 0.095, 0.96, 9.7]}}, "fermi_level_above_the_conduction_band_bottom_eV": {"300 K": [-0.09, -0.03, 0.06, 0.25], "600 K": [-0.23, -0.11, 0.02, 0.23], "900 K": [-0.41, -0.23, -0.04, 0.19]}, "conductivity_mass_in_electron_masses": {"300 K": [0.74, 0.74, 0.75, 0.96], "600 K": [0.8, 0.8, 0.82, 1.0], "900 K": [0.91, 0.91, 0.93, 1.1]}, "seebeck_mass_in_electron_masses": {"300 K": [1.1, 1.1, 1.1, 1.9], "600 K": [1.2, 1.2, 1.3, 2.0], "900 K": [1.5, 1.5, 1.6, 2.0]}, "highest_power_factor_over_relaxation_time_1e10_W_per_m_K2_s": {"300 K": 9.6, "600 K": 32, "900 K": 55}, "doping_at_that_power_factor_per_cm3": {"300 K": 1e+21, "600 K": 1e+21, "900 K": 1e+21}, "seebeck_coefficient_at_that_power_factor_microvolt_per_K": {"300 K": -57, "600 K": -107, "900 K": -147}, "with_a_coefficient_of_at_least_100_microvolt_per_K": {"highest_power_factor_over_relaxation_time_1e10_W_per_m_K2_s": {"300 K": 6.5}, "doping_at_that_power_factor_per_cm3": {"300 K": 1e+20}, "seebeck_coefficient_at_that_power_factor_microvolt_per_K": {"300 K": -127}}, "gap_of_these_bands_eV": 4.59}, "ground_state": {"method": "r²SCAN", "program": "dft", "energy_above_hull_meV_per_atom": 0, "magnetic_order": "none"}, "notes_on_the_results": {"notes": ["The bands are r²SCAN's, corrected by a fit to HSE06's own levels at 66 k-points. Near the edges the fit misses a point that is left out of it by about 5 meV, on average.", "The bands have a gap of 4.59 eV, against a gap of 3.80 eV in r²SCAN with spin–orbit coupling.", "Within 0.3 eV of their bottom, the conduction bands have minima at the zone-boundary point k = (0, 1, 0) (one valley). Here k is in the reciprocal axes of the conventional cell. Valleys with a barrier of under 15 meV between them count as one.", "The highest power factor is sought among the dopings of 10¹⁷ to 10²¹ per cm³ that give the coefficient the carriers' own sign, and leave the Fermi level within 0.5 eV of the gap. At 300, 600 and 900 K it is still rising at one of those limits. At 300 K its coefficient is under 100 μV/K in size, so the carriers' own conduction of heat would leave a poor thermoelectric."]}, "run_times": {"this_property": ["r²SCAN+SOC single point with band energies, 7 runs (15 atoms, 60 k-points): from 10 s (bands at 14 k-points) to 29 s (bands at 128 k-points) on 16 vCPUs (AMD EPYC), summing to 2.4 min.", "Gaussian-process model of a hybrid's correction to the bands, 4 runs: 2 s each on 4 vCPUs (AMD EPYC), summing to 8 s.", "HSE06+SOC single point with band energies, 3 runs (15 atoms, 36 k-points, light settings): from 57 s (bands at 16 k-points) to 66 s (bands at 20 k-points) on 16 vCPUs (AMD EPYC), summing to 3.1 min.", "BoltzTraP2, band interpolation and Boltzmann transport (15 atoms, 11 bands, 401 irreducible k-points): 7 s on 4 vCPUs (Intel Xeon).", "BoltzTraP2, band interpolation and search for valleys (15 atoms, 11 bands, 401 irreducible k-points): 4 s on 4 vCPUs (AMD EPYC).", "Together these used 88 vCPU-minutes."]}}